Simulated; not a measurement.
{"formula": "CsKMoO4", "space_group": "P2_1/m", "property": "refractive index and optical absorption", "method": {"name": "r²SCAN by independent particles, moved to HSE06's gap, without excitons, local fields, phonons or spin–orbit coupling", "program": "dft", "known_error": "In our tests on 54 crystals with direct gaps over 1.2 eV, it missed the refractive index measured below the gap by 3% on average, while Abbe numbers were about a quarter too high, and absorption near the edge was often only half the measured."}, "notes": ["The onsets share the error of HSE06's gap. In our tests on 35 oxides of early transition metals to which it gave over 4 eV, HSE06's gap was always wider than the measured one, mostly an edge of absorption, by 1.0 eV on average.", "The remaining notes are on the crystal's structure and ground state.", "In a wide-gap oxide of Ti, V, Nb, Ta, Mo or W, the gap in r²SCAN is typically 0 to 15% below the measured edge of absorption, by our tests."], "values": {"refractive_index_at_long_wavelengths": 1.69, "electronic_permittivity": 2.85, "refractive_index_at_589_nm": 1.72, "refractive_index_at_589_nm_by_polarisation": {"along b": 1.7, "at 6° from c": 1.72, "nearly perpendicular to the bc plane": 1.73}, "birefringence_at_long_wavelengths": 0.026, "birefringence_at_589_nm": 0.028, "abbe_number": 37, "onset_of_direct_absorption_at_1_per_μm_eV": 6.25, "onset_above_band_gap_eV": 0.09, "onset_of_direct_absorption_at_10_per_μm_eV": 6.3, "direct_absorption_at_589_nm_per_μm": 0, "efficiency_of_an_ideal_solar_cell_0.5_μm_thick_by_direct_absorption_percent": 0.0}, "structure": {"cell": {"a": 6.588, "b": 6.501, "c": 7.88, "beta": 108.24}, "sites": [["Cs", "2e", 0.2029, 0.25, 0.4372], ["K", "2e", 0.302, 0.25, 0.9583], ["Mo", "2e", 0.7545, 0.25, 0.8252], ["O", "2e", 0.9206, 0.25, 0.0494], ["O", "2e", 0.9177, 0.25, 0.6837], ["O", "4f", 0.4156, 0.5319, 0.2163]], "relaxed_in": "r²SCAN", "starting_structure": "a calculated one from the Alexandria database"}, "ground_state": {"method": "r²SCAN", "program": "dft", "energy_above_hull_meV_per_atom": 35, "magnetic_order": "none"}, "notes_on_the_results": {"notes": ["Every transition is moved up by 1.09 eV, which makes the least direct gap 6.15 eV, as in HSE06. That is also its band gap.", "The transition across r²SCAN's least direct gap, at Γ, is forbidden or nearly so: its Kane energy 2|p|²/m is under 0.01 eV. The first transition at that point whose mean Kane energy is 1 eV or more lies 0.14 eV higher.", "The polarisations' onsets lie close together: their spread, from where one reaches 1 per μm to where all do, is 0.03 eV.", "Up to 13 eV, the mean ε₂, smoothed by 0.1 eV, has peaks of 7.6 at 6.5 eV, 3.7 at 8.4 eV, 5.2 at 9.3 eV and 3.8 at 10.9 eV."]}, "run_times": {"this_property": ["HSE06 single point with band energies (14 atoms, 3×3×3 k-mesh, bands at 7 k-points): 21 s on 16 vCPUs (Intel Xeon).", "r²SCAN single point with independent-particle optics (14 atoms, 60 k-points, 30-point k-mesh for the optics, 126 bands, k·p interpolation between the k-points): 66 s on 4 vCPUs (Intel Xeon).", "r²SCAN single point with independent-particle optics (14 atoms, 60 k-points, 1 k-point for the optics, 45 empty bands): 33 s on 4 vCPUs (Intel Xeon).", "Together these used 12 vCPU-minutes."]}}